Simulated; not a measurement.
{"film": "amorphous Ga–Zn oxide (Ga:Zn = 2:1)", "defect": "one F in place of an O", "series": "F atoms in place of O in amorphous Ga–Zn oxide (Ga:Zn = 2:1), from site to site", "method": "Plane-wave PAW DFT in our DFT code, at the one k-point (¼, ¼, ¼) and at the film's own fixed lattice. r²SCAN found the structures, with the middle of a smooth cutoff at 330 eV in the searches and then at 540 eV. HSE06, DD-PBE0 and HISS are single points at those structures, at 510 eV. DD-PBE0 has 1/ε∞ = 0.313 of exact exchange, by the film's calculated ε∞, and HISS is a double range-separated hybrid. An even number of electrons was relaxed without spin, and then tested for a lower magnetic state in r²SCAN, but not in the hybrids. \"HSE06, relaxed\" is no single point, but has each structure converged again in HSE06. At each charge DFT relaxed starting structures about the site. Where a first round of those gave a form of the wanted sort, with an even number of electrons, a learned potential proposed more. The lowest form of that sort was taken, which needn't be the lowest in the cell. Where hops were searched, it then settled, step by step, into any lower minimum that it reaches with its charge kept, either over less than 0.2 eV or, if that minimum is no hop away, by a way no higher than its lowest hop. The film wasn't annealed about it. At +1 it's the ion F⁻ at the chosen O's site, or within 2.5 Å of it. At −1, r²SCAN searched for a form that traps two further electrons on metals, of which one lies within 4.2 Å of that site or of the ion. Where there is none, or the level (+1/−1) lies over the conduction edge, it's a shallow donor as far as this search shows, and any such trap is at most metastable. Its starts had the ion at or beside its site, so that form and level are for an ion that has had no time to diffuse away. Parting into a neutral vacancy and a distant ion is often lower, and is estimated apart, where both were calculated. That adds the vacancy's formation energy to that of the added ion that is its cell's lowest in r²SCAN, with no interaction or barrier. Charge 0 wasn't searched, since all three traps of one electron that we tested gave it to the band in a larger cell. A formation energy has the Fermi level at the same method's conduction edge, counts F from ½F₂ and O from ½O₂ at rest, and has Kumagai and Oba's correction for a charge's images. A level (q/q′) is the Fermi level at which those charges' lowest forms tie. Unless they say otherwise, levels are counted from the same method's conduction edge in the perfect cell, with its atoms at rest, so a positive one is in the band. The valence edge is that cell's highest filled level, and a level under it means that the holes would rather be in the band. Two charges' forms may lie at different places, and what is calculated from both then includes the energy of that move. The edges are from a 2×2×2 mesh through Γ. Electrons that spread over more than a quarter of the atoms are the band's, and give no value. Atoms' charges and spins, lengths and harmonic wavenumbers are r²SCAN's, the last with all but the defect's own atoms held. A free energy adds the ideal gases, those atoms' modes and an O₂'s spin states, less the chosen O's three modes for each O of the film that those atoms include or replace, and no other change in the film's vibrations or edges. To see whether the glass itself had relaxed, each of r²SCAN's forms was undone and relaxed, which can miss a gain. A form one hop away wasn't, and may include one. It's the end of a hop that was recorded, and others may end lower. In, Ga and Zn count as bonded to O, F or N within 2.65, 2.35 and 2.5 Å, and to Cl within 0.35 more. Two anions are bonded within 2.1 Å, or 2.3 with Cl. A metal's count of O leaves out an added O₂. Its bond to O is broken or made if it passes that length by 0.15 Å on both sides. Coordinates are in Å from the middle of the defect's anions, or from the O that has most of a lone hole, as are a form's distances to the chosen site and to other forms. The film's change leaves out any atom that is added or taken out, with its bonds.", "film's_making": "The film is modelled by 8 cubic, periodic and stoichiometric cells of 168 atoms, with no surface and no hydrogen of their own. A learned potential cooled each from a melt, at 10 K/ps from 1,900 to 700 K, at no pressure. r²SCAN relaxed the cells to zero pressure, though a cube keeps a shear stress of about 1 GPa, and aged them: it put a vacancy (neutral, and +2) or a proton at each O, or a hydride beside each metal atom, relaxed, undid that and relaxed again, and kept any form that was over 0.04 eV lower with no O–O or metal–metal bond. A wider search can still find lower ones. A sputtered or ALD film isn't made so, and its structure may differ.", "known_errors": "At 30 sites of ten such defects in three compositions, r²SCAN's search was repeated with up to twice the starts and other random shakes. Of their 55 forms, 51 kept their energy within 0.05 eV. The other four differed by 0.3 to 0.5 eV (20 to 35% of r²SCAN's mean gap), two each way, so a search can miss a lower form. The two that fell were among the five traps beside F or Cl, so the level (+1/−1) may well be too high, there by 0.15 eV. In cells four times as large, relaxed again in r²SCAN at the lower cutoff and with no new search, 55 formation energies moved by 0.13 eV, and 39 levels by 0.12 (root mean squares; both about 9% of that gap). Those of charged added O, of two holes and of two trapped electrons moved by up to 0.5. At the same structures, 16 r²SCAN levels differed in VASP by 0.04 eV, and 47 formation energies by 0.08 (root mean squares; 3 and 6% of that gap). From each method's conduction edge, 27 two-electron levels of added O, and of N, F or Cl in an O's place, lay on average 0.60 eV higher in r²SCAN than in the RPA with G₀W₀'s edge, and 0.42 higher in HSE06 (20 and 14% of G₀W₀'s gap). DD-PBE0's and HISS's differed from the RPA's by 2 and 4% of it (root mean squares).", "lab_check": "No energy or level of this defect in an amorphous film was compared with a measurement, so those and their trends with composition are unchecked. In crystals, the enthalpies of making ZnF₂ and GaF₃ from their metals' oxides and F₂, with O₂ given off, were compared with measured ones, at 298 K and with r²SCAN's harmonic modes. HSE06's were 2.5% off (0.05 eV for each F; a root mean square), within our bar of 0.2 eV, r²SCAN's and DD-PBE0's 3%, and HISS's 6%. In crystalline In₂O₃ and ZnO, r²SCAN's search found no form that traps further electrons. That agrees with measured films of In₂O₃ and (Mg,Zn)O, in which F is a shallow donor, though most of their F gives no carrier. HSE06's gap of amorphous InGaZnO₄ is 21% under measured ones, and DD-PBE0's and HISS's are 8 to 9% over.", "cell": {"atoms": "Ga48 Zn24 O96", "side_Å": 12.83, "film's_density_g/cm³": 5.08}, "site": "cell 1, site 114 (Ga3), an O that was chosen at random, apart from its cell's others", "that_O_in_the_perfect_film": {"its_metals_(and_how_many_O_each_has)": "Ga at 1.84 Å (4 O), Ga at 1.86 Å (5 O), Ga at 1.87 Å (4 O)", "Bader_charge_e": -1.32, "electron's_potential_energy_over_the_mean_at_O_eV": -0.38, "atoms_within_3.5_Å_of_it_xyz": "O 0.00 0.00 0.00; Ga 1.20 -0.60 1.27; Ga -0.19 1.63 -0.88; Ga -1.32 -1.29 0.32; O -0.07 -2.01 1.56; O 1.40 1.11 -2.06; O -1.86 2.00 0.16; O -1.47 -2.15 -1.28; O -2.44 -0.39 1.53; O 1.35 0.55 2.63; O -1.13 1.38 -2.51; O 0.54 3.21 -0.22; Ga -2.26 1.49 1.89; O 1.87 -2.36 -1.40; O 2.94 -1.13 1.06; Zn 0.21 -2.38 -2.33"}, "cell's_gap_eV": {"r²SCAN": 2.09, "HSE06": 3.31, "DD-PBE0": 4.66, "HISS": 4.27, "HSE06, relaxed": 3.34}, "calculated_static_permittivity_in_the_correction": 10.4, "charges": [{"charge": "+1", "starting_structures": "23, of which 1 went to another place or bonding", "it_is": "a fluoride ion", "its_anions": [{"atom": "F", "its_metals_(and_how_many_O_each_has)": "Ga at 1.95 Å (3 O), Ga at 2.02 Å (4 O), Ga at 2.18 Å (4 O)", "Bader_charge_e": -0.79}], "from_the_chosen_site_Å": 0.03, "film's_change": {"furthest_move": "Ga by 0.34 Å", "bonds_made": "1 Ga–O"}, "atoms_within_3.5_Å_xyz": "F 0.00 0.00 0.00; Ga 1.23 -0.69 1.35; Ga -0.20 1.76 -0.97; Ga -1.49 -1.55 0.40; O -0.04 -2.03 1.49; O 1.33 1.10 -2.03; O -1.82 1.99 0.11; O -2.37 -0.35 1.54; O -1.44 -2.11 -1.32; O 1.30 0.61 2.55; O -1.15 1.41 -2.55; O 1.87 -2.31 -1.40; Ga -2.24 1.53 1.87; O 0.56 3.27 -0.24; O 2.96 -1.13 1.04; Zn 0.24 -2.37 -2.38", "its_own_atoms'_wavenumbers_cm⁻¹": [434, 270, 217], "formation_energy_eV": {"r²SCAN": 0.31, "HSE06": 0.64, "DD-PBE0": 1.19, "HISS": 1.06, "HSE06, relaxed": 0.66}, "of_which_the_images'_correction_in_r²SCAN_eV": 0.14, "to_add_for_a_free_energy_eV": {"against": "1 bar of F₂ and 0.2 bar of O₂", "100 °C": -0.07, "250 °C": -0.1}}, {"charge": "−1", "starting_structures": "42, of which 16 shared their charge with a band, or had no bond to hold it", "it_is": "a fluoride ion, with two electrons trapped near it", "its_anions": [{"atom": "F", "its_metals_(and_how_many_O_each_has)": "Ga at 1.81 Å (4 O)", "Bader_charge_e": -0.77}], "trapped_electrons": {"of_the_highest_filled_level": "Ga with 3 O has 19% (and gains 0.67 e), Ga with 4 O has 16% (and gains 0.56 e)", "closest_of_those_metals": "Ga–Ga at 2.56 Å, against 3.39 in the perfect film"}, "from_the_chosen_site_Å": 3.27, "film's_change": {"furthest_move": "Ga by 0.49 Å", "bonds_made": "1 Ga–O"}, "atoms_within_3.5_Å_xyz": "F 0.00 0.00 0.00; Ga 1.39 -0.81 0.84; O 0.84 0.25 2.46; O 1.86 -1.74 -0.72; O 0.18 -2.31 1.62; O 1.37 2.59 0.87; Ga -0.43 -0.99 2.89; Ga 0.61 -2.88 -1.35; O -1.21 -2.96 -1.18; O 2.14 1.97 -1.79; Ga 0.89 2.12 2.60", "its_own_atoms'_wavenumbers_cm⁻¹": [500, 219, 118], "trapped_electrons'_Kohn–Sham_level_from_the_conduction_edge_eV": {"r²SCAN": -1.33, "HSE06": -2.12, "DD-PBE0": -3.32, "HISS": -2.78, "HSE06, relaxed": -2.13}, "formation_energy_eV": {"r²SCAN": 0.97, "HSE06": 0.73, "DD-PBE0": 0.27, "HISS": 0.61, "HSE06, relaxed": 0.71}, "of_which_the_images'_correction_in_r²SCAN_eV": 0.15, "to_add_for_a_free_energy_eV": {"against": "1 bar of F₂ and 0.2 bar of O₂", "100 °C": -0.1}}], "between_the_charges'_forms_in_r²SCAN_Å": {"+1 and −1": 3.3}, "levels_from_the_conduction_edge_eV": {"(+1/−1)": {"r²SCAN": 0.33, "HSE06": 0.05, "DD-PBE0": -0.46, "HISS": -0.22, "HSE06, relaxed": 0.03}}, "stablest_of_these_charges_at_the_conduction_edge,_before_any_hop": {"r²SCAN": "+1", "HSE06": "+1", "DD-PBE0": "−1", "HISS": "−1", "HSE06, relaxed": "+1"}, "those_methods_agree_on_it": false, "formation_energy_of_this_site's_bare_vacancy,_before_any_settling_elsewhere,_by_charge_eV": {"+2": {"r²SCAN": 5.82, "HSE06": 6.17, "DD-PBE0": 7.35, "HISS": 7.24, "HSE06, relaxed": 6.21}, "0": {"r²SCAN": 4.49, "HSE06": 4.35, "DD-PBE0": 4.5, "HISS": 4.8, "HSE06, relaxed": 4.34}}, "energy_of_filling_it_from_½F₂,_with_electrons_at_the_conduction_edge_eV": {"from charge 0 to +1": {"r²SCAN": -4.18, "HSE06": -3.71, "DD-PBE0": -3.3, "HISS": -3.74, "HSE06, relaxed": -3.68}, "from charge +2 to +1": {"r²SCAN": -5.5, "HSE06": -5.54, "DD-PBE0": -6.15, "HISS": -6.18, "HSE06, relaxed": -5.55}}, "if_it_parts_into_that_vacancy_and_a_distant_ion": {"added_ions_compared_in_this_cell": 2, "formation_energy_of_the_lowest_at_−1_eV": {"r²SCAN": -3.64, "HSE06": -3.78, "DD-PBE0": -4.41, "HISS": -4.43, "HSE06, relaxed": -3.8}, "its_sum_with_the_neutral_vacancy's_eV": {"r²SCAN": 0.86, "HSE06": 0.57, "DD-PBE0": 0.09, "HISS": 0.37, "HSE06, relaxed": 0.55}, "that_sum_over_the_searched_form_at_−1_eV": {"r²SCAN": -0.11, "HSE06": -0.16, "DD-PBE0": -0.18, "HISS": -0.24, "HSE06, relaxed": -0.16}, "level_(+1/−1)_with_that_sum,_from_the_conduction_edge_eV": {"r²SCAN": 0.27, "HSE06": -0.03, "DD-PBE0": -0.55, "HISS": -0.35, "HSE06, relaxed": -0.06}}, "notes": ["At charge −1 the ion lies 3.3 Å from its site, so that form may be better seen as an added ion near a neutral vacancy.", "In r²SCAN, HSE06 and relaxed HSE06 it's a shallow donor here, unless the ion can leave its site behind, and this form at −1 is at most metastable."], "note_on_the_runs": "A run of rough relaxations has up to four, with the time of all and the steps of the longest.", "run_times": ["rough r²SCAN relaxations of a search, in our DFT code, 28 runs (168 atoms): 108 to 2,392 s each on 4 vCPUs (AMD EPYC, Intel Xeon).", "relaxations with a learned potential, and not DFT (168 atoms): 4 s on one shared H100.", "r²SCAN relaxation and single point, in our DFT code, 2 runs (168 atoms): 253 to 325 s each on 8 vCPUs (AMD EPYC, Intel Xeon).", "single points in HSE06, DD-PBE0, HISS, with the search for lower states, in our DFT code, 2 runs (168 atoms): 38 to 39 s each on one H100.", "HSE06 relaxation and single point, in our DFT code, 2 runs (168 atoms): 20 to 22 s each on one H100.", "r²SCAN force constants by finite differences, in our DFT code, 3 runs (168 atoms): 209 to 260 s each on 8 vCPUs (AMD EPYC).", "the molecule F₂ in each method, with its modes, in our DFT code (2 atoms): 292 s on 8 vCPUs (AMD EPYC).", "the molecule O₂ in each method, in our DFT code (2 atoms): 43 s on one H200.", "rough r²SCAN relaxations of a search, in our DFT code (168 atoms): 7 s on one H200.", "r²SCAN relaxation and single point, in our DFT code (168 atoms): 11 s on one H200.", "single points in HSE06, DD-PBE0, HISS, with the search for lower states, in our DFT code (168 atoms): 36 s on one H200.", "HSE06 relaxation and single point, in our DFT code (168 atoms): 18 s on one H200.", "single points in r²SCAN, HSE06, DD-PBE0, HISS, with the search for lower states, in our DFT code (168 atoms): 130 s on one H200.", "single points in HSE06, with the search for lower states, in our DFT code (168 atoms): 34 s on one H200."]}